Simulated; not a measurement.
{"formula": "C3H10Cl2N2Pd", "space_group": "Pbcm", "property": "Bader charges", "method": {"name": "r²SCAN+rVV10, with Bader's analysis of the density", "program": "our DFT code", "known_error": "In our tests on over 100 crystals, our DFT code's and VASP's mean charges of an element differed by 0.01 e in the median, and by about 0.3 e at most, in perchlorates, where our DFT code's match a calculation with all the electrons."}, "notes": ["Sites are numbered by element in the order of the structure's list, and are given only where an element's atoms differ by 0.05 e or more.", "A Bader charge is not an oxidation state: in a salt it's usually smaller, and in an alloy it also counts how the atoms share the space.", "Our own script averages the atoms' charges, and gives any maximum of the density on a bond between two like atoms of a non-metal or metalloid to those atoms."], "caution": "The crystal's structure or ground state is in some doubt; see the notes after the results.", "values": {"mean_charges_e": {"N": -1.07, "H": 0.2, "Pd": 0.68, "C": 0.22, "Cl": -0.6}, "charges_of_unlike_sites_e": {"H1": 0.03, "H2": 0.05, "H3": 0.44, "H4": 0.44, "H5": 0.06, "H6": 0.03, "C1": 0.01, "C2": 0.32}, "mean_basin_volumes_Å3": {"N": 11.4, "H": 5.2, "Pd": 18.4, "C": 8.0, "Cl": 30.6}}, "structure": {"cell": {"a": 8.212, "b": 6.907, "c": 12.716}, "sites": [["N", "8e", 0.1749, 0.0882, 0.1321], ["H", "4d", 0.3839, 0.292, 0.25], ["H", "4d", 0.4552, 0.6225, 0.25], ["H", "8e", 0.1333, 0.0073, 0.0705], ["H", "8e", 0.1645, 0.2311, 0.1111], ["H", "8e", 0.3605, 0.6131, 0.6533], ["H", "8e", 0.4177, 0.0965, 0.0825], ["Pd", "4d", 0.007, 0.0653, 0.25], ["C", "4d", 0.4124, 0.137, 0.25], ["C", "8e", 0.3481, 0.044, 0.1504], ["Cl", "8e", 0.1876, 0.5604, 0.1154]], "relaxed_in": "r²SCAN+rVV10", "starting_structure": "a measured one from the Crystallography Open Database"}, "ground_state": {"method": "r²SCAN+rVV10", "program": "our DFT code", "energy_above_hull_meV_per_atom": 131, "magnetic_order": "none"}, "notes_on_the_results": {"notes": ["The remaining notes are on the crystal's structure and ground state.", "Its volume ends 7% smaller than in the measured structure from which it began. The calculation leaves out thermal and zero-point expansion.", "In our tests on crystals of molecules, so narrow a gap in r²SCAN+rVV10 was typically 25 to 40% narrower than HSE06's."]}, "run_times": {"this_property": ["Our DFT code, r²SCAN+rVV10 single point with Bader charges (72 atoms, 72 k-points): 25 s on 16 vCPUs (Intel Xeon)."]}}